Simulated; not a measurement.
{"formula": "SrMg2Au", "space_group": "Cmcm", "property": "surface energy and work function", "of": {"face": "(0 0 1)", "termination": "Mg, with SrAu at 1.60 Å beneath it as cut"}, "method": {"name": "r²SCAN on a slab", "program": "dft", "known_error": "In our r²SCAN tests, work functions were 0.2 eV too low on average and up to 0.7 (37 faces of 16 crystals), and five elements' mean surface energies within 21% of measurement; compounds' are untested."}, "notes": ["The surface stress is rough: in our test on one face of a metal, it went from 0.8 to 1.9 N/m with the mesh and the thickness.", "The cut breaks 16.0 Sr–Mg (3.63 Å), 8.0 Mg–Au (2.85 Å) and 8.0 Mg–Mg (3.10 Å) bonds per nm², for the two new faces together.", "The slab is bare and stoichiometric. A learned potential (PET-OMat) chose its cut and starting positions, from which r²SCAN relaxed it. A reconstruction may have been missed, and no other thickness was tried.", "The values leave out spin–orbit coupling."], "values": {"surface_energy_J_per_m2": 0.76, "work_function_eV": 3.28, "tensile_surface_stress_averaged_over_directions_N_per_m": 0.5, "outer_atoms_move_out_from_slab_middle_A": {"Mg": -0.15}}, "structure": {"cell": {"a": 4.43, "b": 11.314, "c": 8.362}, "sites": [["Sr", "4c", 0, 0.0523, 0.25], ["Mg", "8f", 0, 0.3355, 0.0589], ["Au", "4c", 0, 0.7701, 0.25]], "relaxed_in": "r²SCAN", "starting_structure": "a calculated one from the Materials Cloud three-dimensional crystals database, as copied in the data set Massive Atomic Diversity", "slab": {"atoms": 16, "thickness_A": 16.7, "surface_cell": {"a": 4.43, "b": 6.08, "gamma": 68.6}}}, "ground_state": {"method": "r²SCAN", "program": "dft", "energy_above_hull_meV_per_atom": 0, "magnetic_order": "none"}, "run_times": {"this_property": ["The learned potential PET-OMat, first guess at the structure, which DFT may not use (8 atoms): 8 s on 4 vCPUs (Intel Xeon).", "The learned potential PET-OMat, screening and relaxations of candidate slabs, 3 runs (at most 112 atoms): from 24 s (1 face) to 3.0 min (13 faces) on 16 vCPUs, summing to 3.9 min.", "r²SCAN relaxation in a fixed cell, 3 runs (cell with vacuum): from 21 s (16 atoms, 81 k-points, 3 steps) to 65 s (40 atoms, 20 k-points, 4 steps) on 16 vCPUs (AMD EPYC), summing to 1.9 min.", "r²SCAN single point, 6 runs: from 13 s (8 atoms, 1,050 k-points) to 55 s (40 atoms, 35 k-points, cell with vacuum) on 16 vCPUs (AMD EPYC), summing to 2.7 min.", "Together these used 2.3 vCPU-hours.", "These runs were for 3 cuts of its faces together."]}}